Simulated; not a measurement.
{"formula": "Zn2PdO4", "space_group": "Imma", "property": "band gap", "method": {"name": "HSE06, without phonons or spin–orbit coupling, but for the values that name the coupling", "program": "dft", "known_error": "We have no test on such crystals, and in our tests on nine compounds of Pd, Pt or Ir without moments, none an oxide, fluoride or chloride, HSE06 missed the measured gap by 0.3 eV on average, either way."}, "notes": ["Coordinates of k are in the reciprocal axes of the conventional cell."], "caution": "The crystal's structure or ground state is in some doubt; see the notes after the results.", "structure": {"cell": {"a": 5.881, "b": 6.044, "c": 8.653}, "sites": [["Zn", "4c", 0.25, 0.25, 0.25], ["Zn", "4e", 0, 0.25, 0.6475], ["Pd", "4a", 0, 0, 0], ["O", "8h", 0, 0.0176, 0.2315], ["O", "8i", 0.2284, 0.25, -0.0008]], "relaxed_in": "r²SCAN", "starting_structure": "a guess, made by putting other elements into another crystal's structure, and relaxing or resizing it with learned potentials"}, "values": {"band_gap_eV": 1.52, "gap_type": "indirect", "valence_top_at": "Γ", "conduction_bottom_at": "zone-boundary point k = (0, 0, 1)", "least_direct_gap_eV": 1.97, "least_direct_gap_at": "zone-boundary point k = (0, 0, 1)", "band_gap_with_spin_orbit_eV": 1.53}, "ground_state": {"method": "r²SCAN", "program": "dft", "energy_above_hull_meV_per_atom": 19, "band_gap_eV": 0.24, "magnetic_order": "none"}, "notes_on_the_results": {"notes": ["The gap with spin–orbit coupling is HSE06's, plus the 0.01 eV that the coupling adds to the gap in r²SCAN on this structure.", "The remaining notes are on the crystal's structure and ground state.", "The crystal lies 19 meV per atom above another structure of this formula, one from Alexandria in space group P4_122."]}, "run_times": {"this_property": ["HSE06 single point with band energies (14 atoms, 5×5×5 k-mesh, bands at 5 k-points): 37 s on 16 vCPUs (AMD EPYC).", "r²SCAN+SOC single point with band energies (14 atoms, 5×5×5 k-mesh, with a search for the band edges over many further k-points): 14 s on 16 vCPUs (AMD EPYC).", "Together these used 14 vCPU-minutes.", "Of these, the runs added for a study of the band edges with spin–orbit coupling (methods run: r²SCAN+SOC) used 3.7 vCPU-minutes.", "A calculation may also rest on runs that weren't added for it."]}}